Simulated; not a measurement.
{"formula": "Mn3O2F4", "space_group": "P2_1/c", "property": "magnetic ground state among collinear orders", "method": {"name": "r²SCAN+U (U = 1.7 eV on Mn)", "program": "dft", "known_error": "On oxides and halides with a U in our tests, it told rightly whether a magnet has a net moment or is an antiferromagnet in 158 of 184, missed measured ordered moments by 0.3 μB on average, and gave an order to 10 of 11 that really have none. Its competing phases and elements may have used any of our builds. Put on one zero, their energies agreed within 0.13 meV per atom in nine of ten, but about one magnetic run in fifty ended in another state."}, "notes": ["The moments are spins alone, and a site's is that within a sphere whose radius is about 0.4 of its atom's shortest bond.", "A label such as Mn1 counts that element's sites, in the structure's order.", "The polarisation is averaged over about 0.1 eV."], "caution": "Some of these results are doubtful; see the notes after them.", "structure": {"cell": {"a": 4.712, "b": 4.585, "c": 10.596, "beta": 114.76}, "sites": [["Mn", "2a", 0, 0, 0], ["Mn", "4e", 0.3606, 0.0216, 0.3248], ["O", "4e", 0.361, 0.6737, 0.6677], ["F", "4e", 0.0546, 0.7353, 0.3359], ["F", "4e", 0.3066, 0.1979, 0.486]], "relaxed_in": "r²SCAN+U (U = 1.7 eV on Mn)", "starting_structure": "a calculated one from the Materials Project"}, "values": {"magnetic_order": "ferromagnetic", "kind_of_order_is_decided_in_this_method": false, "net_moment_μB_per_formula_unit": 13.0, "magnetisation_T": 1.46, "site_moments_μB": {"Mn1": 4.01, "Mn2": 3.53, "O": -0.08, "F2": 0.06, "F1": 0.06}, "spin_polarisation_at_fermi_level_percent": 100, "whole_band_gap_of_the_insulating_spin_eV": 4.91, "list_of_orders": [{"order": "parallel spins", "energy_meV_per_magnetic_atom": 0}, {"order": "spins opposed in none of the Mn1–Mn2 pairs at 3.14 Å, none of the Mn2–Mn2 pairs at 3.35 Å, all at 3.39 Å, all of the Mn1–Mn2 pairs at 3.71 Å, all at 3.83 Å and all of the Mn2–Mn2 pairs at 3.85 Å", "energy_meV_per_magnetic_atom": 10.2}, {"order": "spins opposed in none of the Mn1–Mn2 pairs at 3.14 Å, 1/4 of the Mn2–Mn2 pairs at 3.35 Å, none at 3.39 Å, 1/4 of the Mn1–Mn2 pairs at 3.71 Å, 1/4 at 3.83 Å and 1/4 of the Mn2–Mn2 pairs at 3.85 Å", "energy_meV_per_magnetic_atom": 17.6}, {"order": "spins opposed in all of the Mn1–Mn2 pairs at 3.14 Å, all of the Mn2–Mn2 pairs at 3.35 Å, none at 3.39 Å, none of the Mn1–Mn2 pairs at 3.71 Å, none at 3.83 Å and all of the Mn2–Mn2 pairs at 3.85 Å", "energy_meV_per_magnetic_atom": 53}]}, "ground_state": {"method": "r²SCAN+U", "program": "dft", "energy_above_hull_meV_per_atom": 34}, "notes_on_the_results": {"notes": ["By their coarse meshes of k-points, the list's energies can be several meV off.", "The crystal's relaxation began in space group P-1 with 18 atoms in the primitive cell, and ended within 0.03 Å of the higher symmetry of space group P2_1/c.", "This is the lowest state found from 14 collinear starts. The list's distances and energies, per Mn, are from rougher runs with fewer k-points, on the structure relaxed from parallel spins. The best other state turns over less often than the simplest orders do, as with two layers up and two down, or unevenly, as with one spin in four. Against parallel spins, the lowest of the simplest lies at +39 meV per Mn with the full k-points. The list leaves out further states, from +24 up.", "The electrons with a U may settle in several states, and this is the lowest that a search found in this cell.", "It is a half-metal, with its gap in the minority spin.", "The crystal comes out as a metal with its U, which suits insulators: a U favours moments, and an order of charges or orbitals that would open a gap can be missed."]}}